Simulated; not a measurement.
{"material": "amorphous SiO₂/largely crystalline HfO₂ with an oxide layer of 75% La and 25% Mg", "family": "dipole layers between amorphous silica and largely crystalline hafnia", "design": {"dopant": "La", "codopant": "Mg", "share": 25}, "added_cations_1e14_per_cm2": {"La": 5.44, "Mg": 1.81}, "method": "Learned potentials made this structure. NEP89 quenched the two films, and PET-MAD relaxed them, and then, with every mass set to 25 u, melted the middle of the stack at 5000 K, held it at 3200 K for 4.5 ps, cooled it to 1400 K in 9 ps and then to 100 K, and relaxed it. r²SCAN at 500 eV (PAW, Γ point, dipole correction) then relaxed it for up to 12 steps, towards 0.12 eV/Å. Atoms tagged 0 stayed where the potentials put them, and those tagged 2 moved as one body. The undoped stacks' and crystalline oxides' values were calculated beforehand in the DFT code, with the same PAW files. A threshold shift is the vacuum step of a blank, which is the same stack with a layer of HfO₂, less this stack's.", "check_against_measurements": "This method missed its check: for six elements, differences between mean shifts were 0.32 V off, where 0.25 was allowed and predicting no change gives 0.44. That supports a large change's direction, and not its size. The other quantities are unchecked.", "limits": "There is no silicon channel, gate metal or fixed charge, and the layer was put at the interface by hand. The potentials have no explicit long-range electrostatics. PET-MAD's energies favour large dipoles more than r²SCAN's do, so it probably exaggerates differences between layers. The slab's free faces can set its gap. The melt's height is fixed by an assumed volume for each oxide, which the added thickness mostly repeats.", "note": "This is one small glass. Its step scatters from glass to glass by 0.6 to 1.2 V, depending on the layer, so only the mean of many is a prediction. A state's shares are as the DFT code divides it among the atoms, and another division would give other shares.", "zero_of_the_shifts": "The blank only adds HfO₂ to HfO₂, which should shift nothing, yet its vacuum step lies 0.26 ± 0.05 V from that of the stack with no layer, for an unknown cause. So the zero of these shifts is unsure by about that much, and those from the blank were mostly more negative than the measured ones.", "threshold_shift_of_all_cells_V": {"mean": -0.544, "standard_error": 0.069, "cells": 126, "mean_from_the_stack_with_no_layer": -0.279}, "r2SCAN": {"vacuum_step_hafnia_less_silica_eV": -1.679, "slab_gap_eV": 3.906, "highest_filled_state_shares": {"O": 0.93, "Si": 0.05, "Hf": 0.0, "La": 0.0, "Mg": 0.02}, "lowest_empty_state_shares": {"O": 0.4, "Si": 0.0, "Hf": 0.6, "La": 0.0, "Mg": 0.0}, "threshold_shift_V": 0.039, "largest_force_left_eV_per_angstrom": 0.097, "dopants": {"La": {"effective_coordination_number": 5.21, "oxygen_bond_angstrom": 2.426, "share_of_its_oxygens_on_Si": 0.38, "share_of_its_oxygens_on_Hf": 0.54}, "Mg": {"effective_coordination_number": 3.43, "oxygen_bond_angstrom": 1.96, "share_of_its_oxygens_on_Si": 0.71, "share_of_its_oxygens_on_Hf": 0.43}}, "Si_O_Si_bridges": 43, "oxygens_on_one_Si": 10, "O_O_bonds": 0}, "HSE06_on_that_structure": {"vacuum_step_hafnia_less_silica_eV": -1.789, "slab_gap_eV": 5.017}, "structure_from_the_learned_potentials": {"cell_angstrom": [10.5, 10.5, 29.0], "elements": "O O Si O Si O Si O O O O Si O Si O O Si O O O O O O Si O O O O Si O O O Si Si Si O O Si O O Si O Si O O Si Si O O Si O Si Si O Si Si O O O O O O O O O O O Si O O Si Si O O Hf Hf O O O Hf Hf O O O O Hf Hf O Hf O Hf Hf O O O O O O O Hf Hf O O O O O O O O O Hf Hf O O O Hf Hf O O Hf O Hf O O O O Hf O Hf Hf O Hf Hf O O O O O Hf O Hf O O O O La Mg Mg La O O O O O O O La O La O O La La", "tags": "0000110011101101010100000011000010000101101100111010111101000110010010101112212211121221222121112122111121111221121212222122211122211222121212211111111111111111111", "positions_angstrom": [[2.664, 7.051, 7.396], [5.564, 3.476, 7.868], [6.219, 0.589, 6.898], [2.446, 10.055, 8.808], [3.116, 4.447, 14.592], [7.928, 9.954, 9.972], [6.163, 3.412, 6.367], [1.375, 8.033, 5.364], [7.083, 8.579, 12.054], [6.93, 6.863, 10.055], [0.828, 6.235, 11.716], [8.824, 4.387, 7.185], [9.549, 8.137, 11.398], [5.549, 2.557, 11.402], [7.292, 1.156, 8.01], [7.854, 6.011, 12.254], [5.41, 6.345, 5.874], [3.92, 6.896, 9.822], [6.736, 7.254, 5.564], [8.884, 1.876, 10.198], [0.376, 8.959, 7.615], [8.032, 5.595, 7.865], [9.531, 3.603, 8.426], [0.558, 3.048, 8.448], [3.46, 4.846, 8.446], [6.916, 9.828, 6.163], [4.668, 4.754, 15.088], [6.342, 1.468, 10.47], [0.179, 8.973, 6.017], [4.008, 6.889, 5.18], [3.392, 2.081, 8.468], [5.607, 4.732, 5.55], [10.028, 2.666, 11.058], [7.649, 8.38, 6.355], [3.836, 6.4, 8.323], [9.908, 4.815, 6.045], [5.872, 1.86, 5.901], [0.17, 0.055, 11.879], [5.21, 6.528, 7.472], [1.204, 7.937, 9.831], [7.932, 4.435, 12.603], [7.77, 8.082, 7.966], [6.702, 6.989, 11.657], [0.291, 10.271, 10.239], [9.162, 8.438, 5.718], [3.307, 0.58, 7.846], [8.065, 6.798, 8.897], [0.304, 1.67, 12.089], [9.292, 3.817, 11.939], [0.934, 4.253, 5.939], [2.762, 2.871, 14.81], [4.21, 3.451, 8.732], [7.636, 1.026, 9.603], [4.937, 1.731, 12.636], [1.037, 9.339, 9.075], [8.4, 9.246, 11.343], [0.987, 2.714, 5.318], [4.588, 3.433, 10.371], [1.383, 4.032, 7.469], [1.86, 5.415, 5.306], [4.829, 0.07, 7.594], [0.775, 3.073, 10.051], [6.644, 3.622, 12.022], [2.594, 0.757, 6.39], [7.766, 3.491, 6.386], [6.803, 1.699, 15.311], [0.278, 0.039, 5.51], [2.464, 6.873, 5.776], [9.028, 10.38, 12.325], [0.528, 1.597, 7.699], [0.076, 7.105, 10.629], [1.073, 1.298, 6.169], [7.807, 3.649, 19.638], [9.828, 5.059, 17.758], [9.302, 5.181, 19.668], [2.495, 8.67, 23.4], [1.024, 8.673, 22.006], [4.738, 1.942, 17.977], [8.995, 8.681, 21.799], [2.496, 1.668, 23.399], [3.595, 8.456, 19.584], [7.287, 3.766, 16.78], [10.28, 6.945, 20.172], [1.349, 10.421, 23.82], [7.363, 6.52, 16.732], [2.496, 5.166, 23.397], [10.412, 3.419, 22.284], [10.273, 3.406, 20.178], [7.749, 5.171, 23.384], [3.794, 6.919, 23.769], [5.158, 6.92, 22.294], [3.582, 1.778, 19.663], [3.792, 10.419, 23.774], [10.0, 1.728, 17.935], [10.021, 8.742, 17.823], [7.444, 1.475, 18.26], [8.995, 1.67, 21.802], [4.667, 10.326, 15.129], [1.027, 5.169, 22.001], [5.156, 10.42, 22.296], [6.294, 6.945, 18.426], [2.32, 9.244, 18.363], [9.75, 3.274, 15.725], [9.551, 6.938, 15.344], [3.741, 8.674, 21.814], [2.69, 3.702, 18.95], [2.575, 6.736, 19.566], [4.986, 3.364, 20.21], [1.467, 0.759, 16.306], [6.271, 8.671, 22.0], [5.16, 3.419, 22.293], [3.724, 5.196, 19.698], [4.809, 8.213, 17.883], [6.273, 1.668, 22.007], [1.817, 1.215, 19.153], [10.414, 6.92, 22.282], [8.774, 5.124, 16.048], [9.046, 6.923, 23.752], [6.603, 10.418, 23.818], [7.748, 8.672, 23.385], [8.999, 5.172, 21.799], [0.834, 10.423, 17.977], [1.348, 3.42, 23.82], [9.044, 10.423, 23.762], [3.745, 1.667, 21.813], [9.822, 10.41, 19.994], [6.212, 3.302, 18.458], [5.273, 5.148, 18.265], [7.75, 1.669, 23.389], [10.41, 10.423, 22.286], [3.793, 3.416, 23.769], [8.489, 8.434, 16.303], [9.009, 1.88, 19.664], [6.273, 5.171, 21.999], [6.604, 3.424, 23.815], [1.351, 6.918, 23.815], [5.097, 6.954, 20.183], [9.044, 3.422, 23.755], [8.537, 1.82, 16.415], [3.745, 5.166, 21.813], [9.069, 8.469, 19.582], [1.027, 1.671, 22.004], [6.605, 6.922, 23.813], [4.557, 10.42, 19.972], [1.999, 5.205, 15.552], [4.861, 7.226, 14.796], [3.645, 5.976, 11.465], [6.184, 3.556, 15.058], [2.637, 0.493, 14.354], [7.801, 4.416, 14.219], [5.292, 6.741, 12.367], [6.789, 8.733, 15.254], [7.865, 6.684, 19.633], [7.467, 8.796, 18.195], [9.542, 6.528, 9.523], [2.952, 8.121, 14.442], [6.482, 0.124, 13.762], [1.148, 9.768, 12.849], [5.622, 10.368, 17.273], [8.84, 10.414, 15.883], [2.978, 5.264, 13.18], [1.154, 6.942, 13.922], [1.35, 3.242, 16.968]]}, "structure_after_r2SCAN": {"cell_angstrom": [10.5, 10.5, 29.0], "elements": "O O Si O Si O Si O O O O Si O Si O O Si O O O O O O Si O O O O Si O O O Si Si Si O O Si O O Si O Si O O Si Si O O Si O Si Si O Si Si O O O O O O O O O O O Si O O Si Si O O Hf Hf O O O Hf Hf O O O O Hf Hf O Hf O Hf Hf O O O O O O O Hf Hf O O O O O O O O O Hf Hf O O O Hf Hf O O Hf O Hf O O O O Hf O Hf Hf O Hf Hf O O O O O Hf O Hf O O O O La Mg Mg La O O O O O O O La O La O O La La", "tags": "0000110011101101010100000011000010000101101100111010111101000110010010101112212211121221222121112122111121111221121212222122211122211222121212211111111111111111111", "positions_angstrom": [[2.664, 7.051, 7.396], [5.564, 3.476, 7.868], [6.219, 0.589, 6.898], [2.446, 10.055, 8.808], [3.242, 4.442, 14.45], [7.963, 9.919, 9.916], [6.163, 3.412, 6.367], [1.375, 8.033, 5.364], [7.126, 8.541, 11.976], [6.903, 6.84, 9.994], [0.864, 6.168, 11.616], [8.824, 4.387, 7.185], [9.605, 8.114, 11.359], [5.557, 2.525, 11.344], [7.292, 1.156, 8.01], [7.898, 5.988, 12.123], [5.41, 6.345, 5.874], [3.932, 6.932, 9.802], [6.736, 7.254, 5.564], [8.9, 1.844, 10.175], [0.376, 8.959, 7.615], [8.032, 5.595, 7.865], [9.531, 3.603, 8.426], [0.558, 3.048, 8.448], [3.46, 4.846, 8.446], [6.916, 9.828, 6.163], [4.797, 4.746, 14.901], [6.354, 1.401, 10.461], [0.179, 8.973, 6.017], [4.008, 6.889, 5.18], [3.392, 2.081, 8.468], [5.607, 4.732, 5.55], [10.059, 2.631, 11.016], [7.649, 8.38, 6.355], [3.836, 6.4, 8.323], [9.908, 4.815, 6.045], [5.872, 1.86, 5.901], [0.169, 0.028, 11.839], [5.21, 6.528, 7.472], [1.238, 7.931, 9.801], [7.962, 4.415, 12.456], [7.77, 8.082, 7.966], [6.716, 6.966, 11.595], [0.28, 10.264, 10.202], [9.162, 8.438, 5.718], [3.307, 0.58, 7.846], [8.072, 6.798, 8.879], [0.307, 1.638, 12.069], [9.336, 3.815, 11.839], [0.934, 4.253, 5.939], [2.892, 2.867, 14.678], [4.21, 3.451, 8.732], [7.657, 0.992, 9.585], [4.914, 1.709, 12.567], [1.044, 9.332, 9.061], [8.446, 9.201, 11.272], [0.987, 2.714, 5.318], [4.594, 3.415, 10.351], [1.383, 4.032, 7.469], [1.86, 5.415, 5.306], [4.829, 0.07, 7.594], [0.814, 3.038, 10.035], [6.675, 3.58, 11.92], [2.594, 0.757, 6.39], [7.766, 3.491, 6.386], [6.925, 1.648, 15.119], [0.278, 0.039, 5.51], [2.464, 6.873, 5.776], [9.03, 10.349, 12.266], [0.528, 1.597, 7.699], [0.113, 7.075, 10.571], [1.073, 1.298, 6.169], [8.045, 3.578, 19.377], [10.044, 4.962, 17.46], [9.539, 5.099, 19.366], [2.736, 8.593, 23.088], [1.266, 8.596, 21.695], [4.942, 1.916, 17.688], [9.237, 8.604, 21.487], [2.738, 1.591, 23.088], [3.812, 8.387, 19.258], [7.494, 3.712, 16.551], [10.516, 6.869, 19.862], [1.591, 10.344, 23.509], [7.542, 6.468, 16.453], [2.737, 5.089, 23.086], [10.654, 3.342, 21.972], [10.515, 3.322, 19.866], [7.991, 5.094, 23.072], [4.035, 6.842, 23.458], [5.4, 6.843, 21.982], [3.783, 1.723, 19.356], [4.034, 10.342, 23.463], [10.183, 1.649, 17.628], [10.209, 8.674, 17.519], [7.644, 1.407, 18.013], [9.237, 1.593, 21.49], [4.778, 10.263, 14.934], [1.269, 5.092, 21.689], [5.398, 10.343, 21.985], [6.518, 6.88, 18.154], [2.52, 9.172, 18.065], [9.903, 3.208, 15.409], [9.687, 6.884, 15.076], [3.983, 8.597, 21.502], [2.907, 3.634, 18.701], [2.812, 6.671, 19.272], [5.21, 3.297, 19.923], [1.63, 0.685, 16.021], [6.512, 8.594, 21.689], [5.401, 3.342, 21.982], [3.952, 5.128, 19.393], [5.004, 8.111, 17.547], [6.515, 1.591, 21.696], [2.027, 1.164, 18.821], [10.656, 6.843, 21.971], [8.939, 5.06, 15.774], [9.288, 6.846, 23.44], [6.844, 10.341, 23.507], [7.99, 8.594, 23.074], [9.24, 5.095, 21.487], [1.032, 10.352, 17.681], [1.59, 3.343, 23.509], [9.286, 10.346, 23.45], [3.987, 1.59, 21.502], [10.073, 10.331, 19.698], [6.441, 3.23, 18.208], [5.506, 5.078, 17.988], [7.992, 1.592, 23.078], [10.652, 10.346, 21.975], [4.035, 3.339, 23.458], [8.649, 8.386, 16.034], [9.23, 1.806, 19.368], [6.515, 5.094, 21.688], [6.845, 3.347, 23.503], [1.593, 6.84, 23.503], [5.33, 6.903, 19.887], [9.285, 3.345, 23.443], [8.72, 1.757, 16.125], [3.986, 5.089, 21.502], [9.296, 8.387, 19.284], [1.268, 1.594, 21.693], [6.846, 6.845, 23.502], [4.779, 10.35, 19.633], [2.167, 5.218, 15.438], [4.931, 7.267, 14.811], [3.706, 5.976, 11.413], [6.277, 3.515, 14.892], [2.793, 0.502, 14.069], [7.872, 4.376, 14.061], [5.338, 6.701, 12.332], [6.913, 8.736, 15.074], [8.106, 6.589, 19.326], [7.664, 8.73, 17.955], [9.559, 6.537, 9.471], [3.077, 8.14, 14.22], [6.557, 0.092, 13.552], [1.158, 9.734, 12.78], [5.829, 10.332, 17.027], [9.004, 10.358, 15.591], [3.008, 5.184, 13.029], [1.278, 6.92, 13.787], [1.5, 3.193, 16.744]]}, "run_times": ["melt and quench of 2 cells with the learned potential PET-MAD, 64 runs (163 atoms): 2,056 to 5,463 s each on 4 vCPUs (AMD EPYC, Intel Xeon).", "r²SCAN relaxation, 126 runs (163 atoms): 130 to 1,142 s each on 16 vCPUs (AMD EPYC, Intel Xeon).", "HSE06 single point, 4 runs (163 atoms): 418 to 1,018 s each on 16 vCPUs (AMD EPYC, Intel Xeon)."]}